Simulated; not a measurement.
{"formula": "Cr2NiRu", "space_group": "P4/mmm", "property": "relaxed structure and formation energy", "method": {"name": "r²SCAN", "program": "dft", "known_error": "On magnetic metals in our tests, it missed measured formation enthalpies by 0.08 eV per atom and volumes by 2% on average. Its competing phases and elements may have used any of our builds. Put on one zero, their energies agreed within 0.13 meV per atom in nine of ten, but about one magnetic run in fifty ended in another state."}, "notes": ["A learned potential took the relaxation's first steps, and DFT finished it. No distortion of lower symmetry was looked for, except any that an order of spins or orbitals brings, so the crystal may be unstable against one.", "The hull is built from a list of measured and predicted phases of these elements, in the same method. Most of those were relaxed by a learned potential and then loosely by DFT, which in a few left the potential's cell as it was.", "In our tests the cohesive energies of 22 transition metals missed by 0.4 eV per atom on average, and a compound carries its elements' errors in proportion.", "The states at the Fermi level are averaged over about 0.1 eV.", "The formation energy is relative to antiferromagnetic bcc Cr, ferromagnetic fcc Ni and hcp Ru.", "Our list of phases has no other structure of this formula, so none was compared.", "r²SCAN puts the magnetic metals Cr, Fe and Co too low in energy beside many of their compounds, so one that has been made can seem unstable, most of all where that element is among its competing phases. In our tests, the formation energies of CoSb, Co₂P, Zr₂Co, HfCo₂, FeGe, FeSi and Cr₃Si lay about 0.1 to 0.2 eV per atom above measured ones, but those of Pt's alloys with Cr or Fe (CrPt₃, FePt, FePt₃ and Fe₃Pt) lay about as far below.", "r²SCAN can give a metal moments that are too large, or that the real one lacks, and can choose the wrong order."], "values": {"formation_energy_eV_per_atom": 0.09, "energy_above_hull_meV_per_atom": 90, "cohesive_energy_eV_per_atom": 4.39, "band_gap_eV": 0.0, "states_at_fermi_level_per_eV_per_atom": 1.08, "unenhanced_sommerfeld_coefficient_mJ_per_K2_per_mol_of_atoms": 2.54, "density_g_per_cm3": 8.85, "volume_Å3_per_atom": 12.38, "magnetic_order": "antiferromagnetic", "kind_of_order_is_decided_in_this_method": true, "net_moment_μB_per_formula_unit": 0.0, "dimensions_of_bonding": 3, "is_polar": false, "nearest_neighbours_Å": {"Cr–Ni": 2.59, "Cr–Ru": 2.59}, "neighbours": {"Cr": "4 Ni at 2.59 Å, 4 Ru at 2.59 Å and 4 Cr at 2.61 Å [cuboctahedron]", "Ni": "8 Cr at 2.59 Å and 4 Ru at 2.61 Å [cuboctahedron]", "Ru": "8 Cr at 2.59 Å and 4 Ni at 2.61 Å [cuboctahedron]"}, "shortest_distances_of_other_pairs_Å": {"Ni–Ni": 3.64, "Ru–Ru": 3.64}, "lowest_mixture_of_other_formulas": [{"formula": "Cr", "share_of_atoms": 0.5}, {"formula": "Ni", "share_of_atoms": 0.25}, {"formula": "Ru", "share_of_atoms": 0.25}], "energy_above_that_mixture_meV_per_atom": 90}, "structure": {"cell": {"a": 3.687, "c": 3.642}, "sites": [["Cr", "2e", 0, 0.5, 0.5], ["Ni", "1a", 0, 0, 0], ["Ru", "1c", 0.5, 0.5, 0]], "relaxed_in": "r²SCAN", "before_relaxation": {"source": "a calculated one from the Alexandria database", "space_group": "P4/mmm", "cell": {"a": 3.645, "c": 3.652}, "sites": [["Cr", "2e", 0, 0.5, 0.5], ["Ni", "1a", 0, 0, 0], ["Ru", "1c", 0.5, 0.5, 0]]}}, "run_times": {"relaxation_and_ground_state": ["The learned potential PET-OMat, first guess at the structure, which DFT may not use (4 atoms): 15 s on 4 vCPUs (AMD EPYC).", "r²SCAN single point, 23 runs: from 5 s (4 atoms, 896 k-points, light settings) to 67 s (16 atoms, 256 k-points, spin-polarised, light settings) on 4 vCPUs (AMD EPYC), summing to 5.5 min.", "r²SCAN relaxation, 5 runs (4 atoms): from 10 s (768 k-points, 6 steps) to 23 s (686 k-points, spin-polarised, 16 steps) on 4 vCPUs (AMD EPYC), summing to 90 s.", "r²SCAN relaxation, 7 runs: from 11 s (4 atoms, 4,394 k-points, 5 steps) to 28 s (16 atoms, 192 k-points, spin-polarised, 8 steps) on 16 vCPUs (AMD EPYC), summing to 2.0 min.", "r²SCAN single point, 2 runs (spin-polarised, light settings): 18 s (4 atoms, 864 k-points) and 2.2 min (8 atoms, 432 k-points) on 4 vCPUs (AMD EPYC).", "r²SCAN single point with band energies (4 atoms, 4,056 k-points, bands at 670 k-points, spin-polarised): 13 s on 16 vCPUs (AMD EPYC).", "Together these used 74 vCPU-minutes."]}}